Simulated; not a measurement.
{"formula": "Ca2LaTaN4", "space_group": "Pmn2_1", "property": "large polarons", "method": {"name": "r²SCAN, by Fröhlich's model and Feynman's solution of it, from the band masses, the Born charges and the vibrations at Γ", "program": "dft", "known_error": "In our tests on six simple semiconductors and halides, the electrons' coupling lay within 20% of the value that follows from measurements in five (listed by Devreese, arXiv:cond-mat/0004497) and was half of it in CuCl (whose measured phonon we took from memory), and holes, edges of d or f bands and compounds of Pb, Bi or Po weren't tested."}, "notes": ["Spin–orbit coupling is left out. Where an edge is made of the levels of Ta, other than s levels, it can change that carrier's mass severalfold, and the other values change with the mass.", "Masses are in electron masses, at the polar phonons' energy from each band edge, and α is the Fröhlich coupling. The model leaves out short-range forces, which can trap a carrier whatever its α.", "Here k is in the reciprocal vectors of the cell that is given.", "The remaining notes are on the crystal's structure and ground state.", "The gap in r²SCAN is typically 20 to 30% too narrow, by our tests."], "caution": "Some of these results are doubtful; see the notes after them.", "values": {"electron_frohlich_coupling": 1.79, "electron_polaron_binding_meV": 113, "electron_polaron_mass_m_e": 1.6, "hole_frohlich_coupling": 2.74, "hole_polaron_binding_meV": 173, "hole_polaron_mass_m_e": 5.1, "mean_longitudinal_polar_phonon_meV": 61}, "structure": {"cell": {"a": 7.709, "b": 6.746, "c": 5.414}, "sites": [["Ca", "4b", 0.2468, 0.1661, 0], ["La", "2a", 0, 0.3498, 0.4983], ["Ta", "2a", 0, 0.6813, 0.0288], ["N", "2a", 0, 0.3929, 0.9641], ["N", "2a", 0, 0.6822, 0.3834], ["N", "4b", 0.2187, 0.8173, 0.9446]], "relaxed_in": "r²SCAN", "starting_structure": "a calculated one from the Alexandria database"}, "ground_state": {"method": "r²SCAN", "program": "dft", "energy_above_hull_meV_per_atom": 0, "magnetic_order": "none"}, "notes_on_the_results": {"notes": ["ε∞ is 5.38 and ε₀ is 13.0, and 1/ε∞ − 1/ε₀, as a mean over directions, is 0.108. The longitudinal polar modes that screen most lie between 27 and 91 meV. One mean stands for them only roughly.", "Electrons, at the zone-boundary point k = (0, 0.5, 0): the conductivity mass is 1.1, and α uses ⟨√m⟩² = 1.2. Summed over the polar modes, α is 1.79, and with a mean phonon of 62 meV the length √(ħ/2mω) is 7.2 Å. The polaron is bound by 113 meV, and its mass is 1.6. With the band's anisotropy, the coupling is taken to add to the polaron's mass as α = 2.07 would in a round band. By direction and band, the masses run from about 0.59 to 1.9 or more, so one mass stands for them only roughly.", "Holes, at the zone-boundary point k = (0, 0.5, 0): the conductivity mass is 2.1, and α uses ⟨√m⟩² = 2.7. Summed over the polar modes, α is 2.74, and with a mean phonon of 61 meV the length √(ħ/2mω) is 4.8 Å. The polaron is bound by 173 meV, and its mass is 5.1. With the band's anisotropy, the coupling is taken to add to the polaron's mass as α = 3.87 would in a round band. By direction and band, the masses run from about 0.90 to 14 or more, so one mass stands for them only roughly. So heavy a carrier, with so short a length, may really be a small polaron, which this model doesn't describe."]}, "run_times": {"this_property": ["r²SCAN DFPT Γ-point phonons, permittivity and Born charges with their ground state (16 atoms, 48 k-points, further k-points of its own for the field's response): 55 s on 16 vCPUs (AMD EPYC).", "r²SCAN single point with band energies (16 atoms, 36 k-points, bands at 56 k-points): 14 s on 16 vCPUs (AMD EPYC).", "Together these used 18 vCPU-minutes."]}}